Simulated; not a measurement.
{"formula": "Rb2NaZn2F7", "space_group": "I4/mmm", "property": "orbital make-up of the electronic states", "method": {"name": "r²SCAN, with Löwdin's projections of the states", "program": "our DFT code", "known_error": "In our tests on 61 crystals, our DFT code and VASP agreed within 0.05 eV on a centre and 1 point on a share nine times in ten, but another choice of orbitals often changes a share by 10 to 60% of itself, and typically moves a centre by 0.1 eV, or by 0.3 for an early metal's d and 0.7 for a metal's p."}, "notes": ["Our DFT code projects the states on free atoms' orbitals, made orthogonal by Löwdin's method, and our own script averages over energy, so counts and shares are approximate.", "A shell's centre is the mean energy of the middle 80% of its filled states, over all its element's atoms, and its marks are the means around their 10% and 90% points. Its count includes its share of the bonds, so a formally empty shell has one too.", "What a shell has below the lowest energy that is counted, as in the 2s bands of N, O and F, is left out, so its count can be short.", "In our tests against measurement (in arXiv:1505.05245 and arXiv:2007.11150), r²SCAN put the d states of Zn and Cd 1.6 to 3.2 eV too high.", "Energies are from the valence-band top, and states are counted down to −12 eV, or −17 for Rb 4p and Zn 3d. A shell may have gaps between its marks, so its centre is a mean and needn't be a level. Weight in a distant band can pull a mark far out, and the centre too.", "The shares of the highest filled and the lowest empty state are means over any states that are degenerate with them. Those within 0.3 eV can differ, since a flatter band nearby can outweigh that state.", "These states are calculated without spin–orbit coupling, which would split Rb 4p.", "The remaining notes are on the crystal's structure and ground state.", "The gap of a halide in r²SCAN is typically 25 to 35% too narrow, by our tests."], "caution": "Some of these results are doubtful; see the notes after them.", "values": {"filled_shells": {"Rb 4p": {"electrons_per_atom": 6.0, "centre_eV": -8.42, "lower_mark_eV": -8.6, "upper_mark_eV": -8.0}, "Zn 3d": {"electrons_per_atom": 10.0, "centre_eV": -3.19, "lower_mark_eV": -4.8, "upper_mark_eV": -1.2}, "F 2p": {"electrons_per_atom": 5.8, "centre_eV": -2.57, "lower_mark_eV": -4.8, "upper_mark_eV": -1.4}}, "shares_within_0.3_eV_of_the_valence_band_top_percent": {"F 2p": 58, "Zn 3d": 41, "the rest": 1}, "shares_within_0.3_eV_of_the_conduction_band_bottom_percent": {"F 2p": 3, "the rest": 97}, "shares_of_the_highest_filled_state_percent": {"F 2p": 58, "Zn 3d": 42}, "shares_of_the_lowest_empty_state_percent": {"F 2p": 1, "the rest": 99}}, "structure": {"cell": {"a": 4.065, "c": 21.558}, "sites": [["Rb", "4e", 0, 0, 0.1828], ["Na", "2a", 0, 0, 0], ["Zn", "4e", 0, 0, 0.4084], ["F", "2b", 0, 0, 0.5], ["F", "4e", 0, 0, 0.3148], ["F", "8g", 0, 0.5, 0.0878]], "relaxed_in": "r²SCAN", "starting_structure": "a calculated one from the Alexandria database"}, "ground_state": {"method": "r²SCAN", "program": "our DFT code", "energy_above_hull_meV_per_atom": 51, "magnetic_order": "none"}, "notes_on_the_results": {"notes": ["The highest energy at which Rb 4p holds most of the states is −8.17 eV, and the next band begins 2.15 eV above that.", "The rest of the states lies in shells that aren't named, such as most elements' outer s, or in no orbital, as between the atoms. At the conduction-band bottom it is so large that the named shells are a poor description. Most metals' empty p shells aren't projected on, so their neighbours' counts and shares take in part of that weight."]}, "run_times": {"this_property": ["Our DFT code, r²SCAN single point with density of states (12 atoms, 7×7×7 k-mesh, 14×14×14 k-mesh for the density of states): 19 s on 16 vCPUs (Intel Xeon)."]}}